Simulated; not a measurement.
{"formula": "CdCo2F6", "space_group": "P-31m", "property": "magnetic ground state among collinear orders", "method": {"name": "r²SCAN+U (U = 2.3 eV on Co)", "program": "dft", "known_error": "On oxides and halides with a U in our tests, it told rightly whether a magnet has a net moment or is an antiferromagnet in 158 of 184, missed measured ordered moments by 0.3 μB on average, and gave an order to 10 of 11 that really have none. Its competing phases and elements may have used any of our builds. Put on one zero, their energies agreed within 0.13 meV per atom in nine of ten, but about one magnetic run in fifty ended in another state."}, "notes": ["The moments are spins alone, and a site's is that within a sphere whose radius is about 0.4 of its atom's shortest bond.", "In our tests on five chlorides and bromides, the gap in r²SCAN with a U was up to 1.5 eV too narrow. We have tested no fluoride, whose gap may be several eV too narrow."], "caution": "Some of these results are doubtful; see the notes after them.", "values": {"magnetic_order": "antiferromagnetic", "kind_of_order_is_decided_in_this_method": false, "net_moment_μB_per_formula_unit": 0.0, "site_moments_μB": {"Co": [2.65, -2.65], "F": [0.05, -0.05]}, "list_of_orders": [{"order": "the ground state's order (spins opposed in none of the Co–Co pairs at 3.08 Å, all at 4.68 Å and none at 6.15 Å)", "energy_meV_per_magnetic_atom": -0.5}, {"order": "parallel spins", "energy_meV_per_magnetic_atom": 0}, {"order": "spins opposed in 1/3 of the Co–Co pairs at 3.08 Å, none at 4.68 Å and all at 6.15 Å", "energy_meV_per_magnetic_atom": 1.0}, {"order": "spins opposed in 1/3 of the Co–Co pairs at 3.08 Å, all at 4.68 Å and all at 6.15 Å", "energy_meV_per_magnetic_atom": 1.0}, {"order": "spins opposed in all of the Co–Co pairs at 3.08 Å, all at 4.68 Å and all at 6.15 Å", "energy_meV_per_magnetic_atom": 4.2}]}, "structure": {"cell": {"a": 5.327, "c": 4.681}, "sites": [["Cd", "1a", 0, 0, 0], ["Co", "2d", "1/3", "2/3", 0.5], ["F", "6k", 0.3471, 0, 0.2719]], "relaxed_in": "r²SCAN+U (U = 2.3 eV on Co)", "starting_structure": "a calculated one from the Alexandria database"}, "ground_state": {"method": "r²SCAN+U", "program": "dft", "energy_above_hull_meV_per_atom": 25}, "notes_on_the_results": {"notes": ["By their coarse meshes of k-points, the list's energies can be several meV off.", "The magnetic order is undecided, since the lowest states are too close to rank with confidence. One of them has a net moment of 6.0 μB per formula unit, and the values are for another. Spins are parallel out to 3.08 Å, and opposed in all of the Co–Co pairs at 4.68 Å and in none at 5.33 Å. The spins form alternating (001) layers, 4.7 Å apart.", "This is the lowest state found from ten collinear starts. The list's distances and energies, per Co, are from rougher runs with fewer k-points, on the structure relaxed from parallel spins. With the full k-points, and relaxed only where that promised a gain, this state lies 0.5 meV per Co below parallel spins. Relaxing this order promised next to no gain, so its structure is the one to which the parallel start relaxed. The gap depends on the order: in r²SCAN+U and on the same k-points, another state, with a net moment of 6.0 μB per formula unit, has a gap that is 0.12 eV narrower. The list leaves out further states, from +1.1 up.", "The electrons with a U may settle in several states, and this is the lowest that a search found in this cell."]}}